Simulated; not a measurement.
{"subject": "Diffusion of C in place of Si, with one Si vacancy, along the (101) twin boundary of TiSi2 (C54)", "series": ["Vacancies, alone or with a guest, diffusing along the (101) twin boundary of TiSi2 (C54), in which the moving element changes", "Diffusion of C in place of Si, with one Si vacancy, along grain boundaries of TiSi2 (C54), in which the boundary changes"], "method": "Plane-wave PAW r²SCAN in our DFT code, at a cutoff of 390 eV, with no spin–orbit coupling, zero-point energy, tunnelling or entropy. The periodic cell has 168 sites and one defect, 9.6 Å from its images. Its size is fixed, as are the atoms at its second boundary, 14.5 Å away. The perfect crystal's cell has 96 sites, and meshes that are about as dense. A learned potential proposed the defect's forms and the hops between them, some of several atoms at once, within about 4.5 Å of the boundary. An optimiser of ours then relaxed on r²SCAN's forces the forms that might be lowest, and the forms and saddles of the lowest routes, aiming at 0.03 eV/Å, on 6 k-points and with a Gaussian smearing of 0.25 eV. Those runs had no spin. It passed by those of the host's hops that the potential, corrected by the case's DFT results, put about 0.3 eV or more under their route's top. Hops in which atoms pass from site to site in a ring round the cell, or that take an antisite about half its width from the rest of the defect, were left out. Each relaxed hop was traced from end to end, in steps that move no atom by more than about 1 Å, so a short one may have no points but its ends and its top. No frequencies were calculated. Each energy is a single point on 24 k-points, with a search for lower electronic states, extrapolated from a smearing of 0.15 eV. There the program solves a few k-points and interpolates to the rest, and the search's trials take a coarser mesh. The other methods are such single points on r²SCAN's deciding structures, on 24 k-points, scaled to their own volume of TiSi2: PBEsol (390 eV, lengths × 0.996) and RPBE (390 eV, lengths × 1.0114). Lengths, charges and moments are r²SCAN's. A route is a chain of hops that carries C on without end, at least partly along the named direction, and its migration barrier is its highest point over that defect's lowest form. A guest and its vacancy or extra atom travel together, within about half the cell's width, so routes on which they part are left out. Of the host's atoms only Si was sent from site to site, so forms and routes with antisites weren't sought, though any that turned up count. They could raise or lower the barrier. Each migration barrier counts from the lowest state in its own cell, so where the boundary binds the mover it can have a higher one than the crystal and still carry more.", "known_errors": "In random cases without a gap, a second search, twice as hard and on another potential, changed the easiest direction's value by 0.03 eV on average (2% of the mean value), and by over 0.1 eV in 4 of 32, and the other direction's by 0.02 eV on average (1% of the mean value), and by over 0.1 eV in 3 of 32. In tests, mostly of metals' grain boundaries, a new search in a cell of about twice the area changed the easiest direction's value by 0.15 eV on average (8% of the mean value), and by over 0.1 eV in 7 of 12, and the other direction's by 0.13 eV on average (6% of the mean value), and by over 0.1 eV in 3 of 11. One ordered boundary or interface at 0 K isn't a real one, which is more disordered and has many routes. ", "lab_check": "Too few measurements could be compared to pass or fail our migration barriers in conducting compounds. The mean error of r²SCAN was 1.56 eV for 3 loosely measured activation energies of guests in films of TiN (205% of their size, with all of ours too high). Such measurements disagree widely, and a film may have open gaps between its grains.", "clean_boundary": {"method": "r²SCAN", "crystal": "C54", "disorientation_deg": 58.59, "energy_J_m2": 0.306, "excess_volume_A": -0.12, "work_of_separation_J_m2": 3.55, "roomiest_hole_radius_A": 1.76, "roomiest_hole_radius_in_the_bulk_A": 1.74, "repeat_in_coincidence_cells": 1, "found_by": "A search of 928 trials on interatomic potentials, ranked by the learned PET-MAD, varied the grains' slide, the boundary's number of atoms and its repeat, at the crystal's composition. r²SCAN relaxed the lowest candidates, and this is the lowest of those that ended soundly, or the simplest that ties with it."}, "in_the_perfect_crystal": [{"defect": "C in place of Si, with one Si vacancy", "searched": {"PET-MAD": {"starts": 48, "forms": 45, "paths": 396}, "r²SCAN": {"forms": 7, "paths": 7, "further_tops_looked_at": 9}}, "forms": [{"form": "A", "C": {"neighbours_A": {"Si": [1.96, 1.96]}, "next_atom_beyond_those_A": 2.42, "Voronoi_volume_A3": 14.1, "from_the_nearest_Si_site_A": 1.58, "Bader_charge_e": -2.24}, "emptiest_Si_site_before_it_was_emptied": {"neighbours_A": {"Si": [2.52, 2.52, 2.67, 2.79, 2.79, 3.19, 3.19, 3.19, 3.19], "Ti": [2.55, 2.55, 2.74, 2.74, 2.78]}, "next_atom_beyond_those_A": 4.18, "Voronoi_volume_A3": 13.9}, "nearest_atom_to_that_site_now_A": 1.58, "C_to_that_A": 1.58, "over_the_lowest_form_eV": {"r²SCAN": 0.0}}, {"form": "B", "C": {"neighbours_A": {"Si": [1.86, 1.92]}, "next_atom_beyond_those_A": 2.28, "Voronoi_volume_A3": 14.1, "from_the_nearest_Si_site_A": 1.55, "Bader_charge_e": -2.35}, "emptiest_Si_site_before_it_was_emptied": {"neighbours_A": {"Si": [2.52, 2.52, 2.67, 2.79, 2.79, 3.19, 3.19, 3.19, 3.19], "Ti": [2.55, 2.55, 2.74, 2.74, 2.78]}, "next_atom_beyond_those_A": 4.18, "Voronoi_volume_A3": 13.9}, "nearest_atom_to_that_site_now_A": 1.9, "C_to_that_A": 1.9, "over_the_lowest_form_eV": {"r²SCAN": 0.84}}, {"form": "C", "C": {"neighbours_A": {"Si": [2.05, 2.15], "Ti": [2.29, 2.32, 2.44, 2.52]}, "next_atom_beyond_those_A": 2.75, "Voronoi_volume_A3": 12.9, "from_the_nearest_Si_site_A": 0.74, "Bader_charge_e": -1.78}, "emptiest_Si_site_before_it_was_emptied": {"neighbours_A": {"Si": [2.52, 2.52, 2.67, 2.79, 2.79, 3.19, 3.19, 3.19, 3.19], "Ti": [2.55, 2.55, 2.74, 2.74, 2.78]}, "next_atom_beyond_those_A": 4.18, "Voronoi_volume_A3": 13.9}, "nearest_atom_to_that_site_now_A": 2.51, "C_to_that_A": 3.15, "over_the_lowest_form_eV": {"r²SCAN": 0.86}}], "main_hops": [{"hop": 1, "between_forms": ["B", "C"], "atoms_that_move_A": [["C", 2.35]], "C_at_the_top": {"neighbours_A": {"Si": [1.95, 2.4], "Ti": [2.19, 2.19, 2.52]}, "next_atom_beyond_those_A": 2.7, "Voronoi_volume_A3": 14.0, "Bader_charge_e": -1.68}, "top_over_its_two_ends_eV": {"r²SCAN": [0.5, 0.47]}, "top_over_the_lowest_form_eV": {"r²SCAN": 1.34}}], "lowest_route_in_any_direction": {"hops_in_a_repeat": 14, "repeat_A": 4.75, "highest_hop": 1, "migration_barrier_eV": {"r²SCAN": 1.34, "PBEsol": 1.22, "RPBE": 1.11}}}], "at_the_boundary": [{"defect": "C in place of Si, with one Si vacancy", "searched": {"PET-MAD": {"starts": 156, "forms": 208, "paths": 616}, "r²SCAN": {"forms": 24, "paths": 19, "further_tops_looked_at": 8}}, "forms": [{"form": "A", "C": {"height_A": 0.0, "neighbours_A": {"Si": [1.86, 1.95], "Ti": [2.04, 2.04, 2.2]}, "next_atom_beyond_those_A": 3.14, "Voronoi_volume_A3": 11.5, "from_the_nearest_Si_site_A": 1.48, "Bader_charge_e": -2.31}, "emptiest_Si_site_before_it_was_emptied": {"height_A": 0.0, "neighbours_A": {"Ti": [2.55, 2.55, 2.62, 2.62, 2.71], "Si": [2.57, 2.57, 2.64, 2.64, 2.87, 3.04]}, "next_atom_beyond_those_A": 3.32, "Voronoi_volume_A3": 13.6}, "nearest_atom_to_that_site_now_A": 2.53, "C_to_that_A": 4.04, "over_the_lowest_form_eV": {"r²SCAN": 0.0}}, {"form": "B", "C": {"height_A": 0.0, "neighbours_A": {"Si": [1.8, 1.81], "Ti": [2.03, 2.03, 2.32]}, "next_atom_beyond_those_A": 3.26, "Voronoi_volume_A3": 11.1, "from_the_nearest_Si_site_A": 1.64, "Bader_charge_e": -2.46}, "emptiest_Si_site_before_it_was_emptied": {"height_A": 0.0, "neighbours_A": {"Ti": [2.55, 2.55, 2.62, 2.62, 2.71], "Si": [2.57, 2.57, 2.64, 2.64, 2.87, 3.04]}, "next_atom_beyond_those_A": 3.32, "Voronoi_volume_A3": 13.6}, "nearest_atom_to_that_site_now_A": 2.41, "C_to_that_A": 4.2, "over_the_lowest_form_eV": {"r²SCAN": 0.35}}, {"form": "C", "C": {"height_A": 0.0, "neighbours_A": {"Si": [2.01, 2.56], "Ti": [2.29, 2.29, 2.38, 2.38]}, "next_atom_beyond_those_A": 2.96, "Voronoi_volume_A3": 12.2, "from_the_nearest_Si_site_A": 0.47, "Bader_charge_e": -1.73}, "emptiest_Si_site_before_it_was_emptied": {"height_A": 0.0, "neighbours_A": {"Ti": [2.55, 2.55, 2.62, 2.62, 2.71], "Si": [2.57, 2.57, 2.64, 2.64, 2.87, 3.04]}, "next_atom_beyond_those_A": 3.32, "Voronoi_volume_A3": 13.6}, "nearest_atom_to_that_site_now_A": 2.24, "C_to_that_A": 4.54, "over_the_lowest_form_eV": {"r²SCAN": 0.67}}, {"form": "D", "C": {"height_A": 1.72, "neighbours_A": {"Si": [2.07, 2.18], "Ti": [2.32, 2.36, 2.42, 2.43]}, "next_atom_beyond_those_A": 2.74, "Voronoi_volume_A3": 12.3, "from_the_nearest_Si_site_A": 0.68, "Bader_charge_e": -1.7}, "emptiest_Si_site_before_it_was_emptied": {"height_A": 0.0, "neighbours_A": {"Ti": [2.55, 2.55, 2.62, 2.62, 2.71], "Si": [2.57, 2.57, 2.64, 2.64, 2.87, 3.04]}, "next_atom_beyond_those_A": 3.32, "Voronoi_volume_A3": 13.6}, "nearest_atom_to_that_site_now_A": 2.48, "C_to_that_A": 4.31, "over_the_lowest_form_eV": {"r²SCAN": 1.56}}, {"form": "E", "C": {"height_A": 1.73, "neighbours_A": {"Si": [2.07, 2.17], "Ti": [2.33, 2.38, 2.38, 2.45]}, "next_atom_beyond_those_A": 2.8, "Voronoi_volume_A3": 12.4, "from_the_nearest_Si_site_A": 0.66, "Bader_charge_e": -1.69}, "emptiest_Si_site_before_it_was_emptied": {"height_A": 0.0, "neighbours_A": {"Ti": [2.55, 2.55, 2.62, 2.62, 2.71], "Si": [2.57, 2.57, 2.64, 2.64, 2.87, 3.04]}, "next_atom_beyond_those_A": 3.32, "Voronoi_volume_A3": 13.6}, "nearest_atom_to_that_site_now_A": 2.43, "C_to_that_A": 4.61, "over_the_lowest_form_eV": {"r²SCAN": 1.57}}, {"form": "F", "C": {"height_A": 2.02, "neighbours_A": {"Si": [2.05, 2.07]}, "next_atom_beyond_those_A": 2.34, "Voronoi_volume_A3": 12.3, "from_the_nearest_Si_site_A": 0.52, "Bader_charge_e": -1.74}, "emptiest_Si_site_before_it_was_emptied": {"height_A": 0.0, "neighbours_A": {"Ti": [2.55, 2.55, 2.62, 2.62, 2.71], "Si": [2.57, 2.57, 2.64, 2.64, 2.87, 3.04]}, "next_atom_beyond_those_A": 3.32, "Voronoi_volume_A3": 13.6}, "nearest_atom_to_that_site_now_A": 2.47, "C_to_that_A": 4.48, "over_the_lowest_form_eV": {"r²SCAN": 1.68}}, {"form": "G", "C": {"height_A": 1.63, "neighbours_A": {"Si": [1.82, 1.93, 1.95], "Ti": [2.17]}, "next_atom_beyond_those_A": 2.48, "Voronoi_volume_A3": 9.7, "from_the_nearest_Si_site_A": 1.31, "Bader_charge_e": -2.63}, "emptiest_Si_site_before_it_was_emptied": {"height_A": 0.0, "neighbours_A": {"Ti": [2.55, 2.55, 2.62, 2.62, 2.71], "Si": [2.57, 2.57, 2.64, 2.64, 2.87, 3.04]}, "next_atom_beyond_those_A": 3.32, "Voronoi_volume_A3": 13.6}, "nearest_atom_to_that_site_now_A": 2.38, "C_to_that_A": 5.13, "host_atoms_well_off_their_sites": 1, "over_the_lowest_form_eV": {"r²SCAN": 2.23}}], "main_hops": [{"hop": 1, "between_forms": ["C", "B"], "atoms_that_move_A": [["C", 1.82]], "C_at_the_top": {"height_A": 0.0, "neighbours_A": {"Si": [2.0, 2.12, 2.19], "Ti": [2.3, 2.3]}, "next_atom_beyond_those_A": 2.71, "Voronoi_volume_A3": 11.6, "Bader_charge_e": -1.94}, "top_over_its_two_ends_eV": {"r²SCAN": [0.52, 0.85]}, "top_over_the_lowest_form_eV": {"r²SCAN": 1.2}}, {"hop": 2, "between_forms": ["one that isn't listed", "one that isn't listed"], "atoms_that_move_A": [["Si", 2.63]], "Si_at_the_top": {"height_A": 2.34, "neighbours_A": {"C": [1.94]}, "next_atom_beyond_those_A": 2.35, "Voronoi_volume_A3": 14.6, "Bader_charge_e": 0.07}, "top_over_the_lowest_form_eV": {"r²SCAN": 2.36}}, {"hop": 3, "between_forms": ["one that isn't listed", "one that isn't listed"], "atoms_that_move_A": [["Si", 2.41], ["Si", 1.11]], "Si_at_the_top": {"height_A": 0.87, "neighbours_A": {"Si": [2.32, 2.54, 2.72, 2.94], "Ti": [2.46, 2.51, 2.57, 2.78]}, "next_atom_beyond_those_A": 3.5, "Voronoi_volume_A3": 15.8, "Bader_charge_e": -0.69}, "top_over_the_lowest_form_eV": {"r²SCAN": 2.39}}, {"hop": 4, "between_forms": ["F", "G"], "atoms_that_move_A": [["C", 1.66], ["Si", 1.49]], "C_at_the_top": {"height_A": 1.52, "neighbours_A": {"Si": [1.82, 1.93, 1.93]}, "next_atom_beyond_those_A": 2.2, "Voronoi_volume_A3": 9.8, "Bader_charge_e": -2.67}, "top_over_its_two_ends_eV": {"r²SCAN": [0.72, 0.17]}, "top_over_the_lowest_form_eV": {"r²SCAN": 2.4}}, {"hop": 5, "between_forms": ["D", "E"], "atoms_that_move_A": [["Si", 2.5]], "Si_at_the_top": {"height_A": 0.03, "neighbours_A": {"Si": [2.35, 2.46, 2.54], "Ti": [2.54, 2.54]}, "next_atom_beyond_those_A": 2.82, "Voronoi_volume_A3": 16.6, "Bader_charge_e": -0.5}, "top_over_its_two_ends_eV": {"r²SCAN": [0.88, 0.87]}, "top_over_the_lowest_form_eV": {"r²SCAN": 2.44}}], "lowest_route_along_[010]": {"hops_in_a_repeat": 30, "repeat_A": {"[010]": 8.23, "[-101]": 0.0}, "highest_hop": 5, "migration_barrier_eV": {"r²SCAN": 2.44, "PBEsol": 2.45, "RPBE": 2.3}}, "lowest_route_along_[-101]": {"hops_in_a_repeat": 8, "repeat_A": {"[010]": 0.0, "[-101]": 4.89}, "highest_hop": 1, "migration_barrier_eV": {"r²SCAN": 1.2, "PBEsol": 0.97, "RPBE": 1.08}}}], "result": {"in the perfect crystal": {"migration_barrier_eV": {"r²SCAN": 1.34, "PBEsol": 1.22, "RPBE": 1.11}}, "along [010]": {"migration_barrier_eV": {"r²SCAN": 2.44, "PBEsol": 2.45, "RPBE": 2.3}}, "along [-101]": {"migration_barrier_eV": {"r²SCAN": 1.2, "PBEsol": 0.97, "RPBE": 1.08}}, "segregation_energy_eV_negative_if_bound": {"r²SCAN": -1.71, "PBEsol": -1.58, "RPBE": -1.65}, "easiest_top_over_the_lowest_state_in_the_perfect_crystal_eV": {"r²SCAN": -0.52, "PBEsol": -0.62, "RPBE": -0.57}, "easiest_direction_less_the_perfect_crystal_eV": {"r²SCAN": -0.14, "PBEsol": -0.26, "RPBE": -0.03}, "agreement": "In r²SCAN and PBEsol the migration barrier is lower along the boundary. In RPBE the difference is within 0.05 eV of zero. They span 0.23 eV, or 88% of the largest.", "with_the_segregation_energy_counted": {"about": "That difference plus the segregation energy is the change in the activation energy of the flux that this defect carries, while it's dilute and in equilibrium with the perfect crystal. A strongly bound one soon fills its sites, and then gains less. Another defect may carry more.", "easiest_direction_less_the_perfect_crystal_eV": {"r²SCAN": -1.85, "PBEsol": -1.84, "RPBE": -1.68}, "agreement": "The methods agree on the sign. In r²SCAN, PBEsol and RPBE that flux has a lower activation energy along the boundary. They span 0.17 eV, or 9% of the largest."}, "second_code": "On the same structures and the relaxations' k-points, r²SCAN gives the easiest route a migration barrier of 1.20 eV in our DFT code and 1.21 eV in VASP, 0% apart.", "log10_rates": {"about": "The common logarithm of (kT/h) exp(−E/kT), per second, with that migration barrier as E. The prefactor is assumed, and entropies and correlation are left out, so it may be off by a few powers of ten. It's for a defect that is already there.", "at_100_C": {"easiest direction": {"r²SCAN": -3.3, "PBEsol": -0.2, "RPBE": -1.7, "spread": 3.1}, "perfect crystal": {"r²SCAN": -5.2, "PBEsol": -3.6, "RPBE": -2.1, "spread": 3.1}}, "at_400_C": {"easiest direction": {"r²SCAN": 4.2, "PBEsol": 5.9, "RPBE": 5.1, "spread": 1.7}, "perfect crystal": {"r²SCAN": 3.1, "PBEsol": 4.0, "RPBE": 4.8, "spread": 1.7}}}}, "structures": {"of": "C in place of Si, with one Si vacancy, at the boundary, relaxed in r²SCAN", "cell_A": [[8.228, 4.885, 0.0], [-8.228, 4.885, 0.0], [0.0, 0.0, 28.9399]], "boundary_at_z_A": 14.47, "symbols": "Ti Ti Ti Ti Ti Ti Ti Ti Ti Ti Ti Ti Si Si Si Si Si Si Si Si Ti Ti Ti Ti Ti Ti Ti Ti Ti Ti Ti Ti Ti Ti Ti Ti Ti Ti Ti Ti Ti Ti Ti Ti Ti Ti Ti Ti Ti Ti Ti Ti Ti Ti Ti Ti Ti Ti Ti Ti Ti Ti Ti Ti Si Si Si Si Si Si Si Si Si Si Si Si Si Si Si Si Si Si Si Si Si Si Si Si Si Si Si Si Si Si Si Si Si Si Si Si Si Si Si Si Si Si Si Si Si Si Si Si Si Si Si Si Si Si Si Si Si Si Si Si Si Si Si Si Si Si Si Si Si Si Si Si Si Si Si Si Si Si Si Si Si Si Si Si Si Si Si Si Si Si Si Si Si Si Si Si Si Si Si Si Si Si C", "lowest_form_A": [[5.16, 2.87, 0.0], [7.18, 0.42, 0.0], [1.04, 1.7, 1.98], [3.08, 4.14, 1.98], [1.04, 1.7, 26.96], [3.08, 4.14, 26.96], [5.16, 7.75, 0.0], [7.18, 5.31, 0.0], [1.04, 6.58, 1.98], [3.08, 9.02, 1.98], [1.04, 6.58, 26.96], [3.08, 9.02, 26.96], [2.46, 2.66, 0.0], [7.82, 2.87, 0.0], [4.52, 0.43, 0.0], [1.66, 0.22, 0.0], [2.46, 7.55, 0.0], [7.82, 7.75, 0.0], [4.52, 5.31, 0.0], [1.66, 5.1, 0.0], [5.14, 0.54, 4.13], [7.2, 2.98, 4.12], [3.09, 1.8, 6.17], [1.03, 4.24, 6.17], [5.14, 3.08, 8.28], [7.2, 0.64, 8.28], [3.09, 4.35, 10.33], [1.02, 1.91, 10.34], [7.21, 3.19, 12.44], [5.15, 0.76, 12.5], [3.05, 2.04, 14.47], [1.05, 4.44, 14.47], [7.21, 3.19, 16.5], [5.15, 0.76, 16.44], [3.09, 4.35, 18.61], [1.02, 1.91, 18.6], [5.14, 3.08, 20.66], [7.2, 0.64, 20.66], [1.03, 4.24, 22.77], [3.09, 1.8, 22.77], [5.14, 0.54, 24.81], [7.2, 2.98, 24.82], [5.14, 5.42, 4.13], [7.2, 7.86, 4.13], [3.09, 6.69, 6.17], [1.03, 9.13, 6.17], [5.14, 7.98, 8.28], [7.2, 5.53, 8.27], [3.1, 9.23, 10.36], [1.03, 6.79, 10.33], [7.18, 8.08, 12.46], [5.16, 5.64, 12.42], [3.05, 6.91, 14.47], [0.96, 9.32, 14.47], [7.18, 8.08, 16.48], [5.16, 5.64, 16.52], [3.1, 9.23, 18.58], [1.03, 6.79, 18.61], [5.14, 7.97, 20.66], [7.2, 5.53, 20.67], [1.03, 9.13, 22.77], [3.08, 6.69, 22.77], [5.14, 5.42, 24.81], [7.2, 7.86, 24.81], [0.29, 4.14, 2.04], [3.82, 1.69, 2.04], [5.87, 4.15, 2.07], [6.47, 1.7, 2.07], [1.76, 2.95, 4.09], [2.35, 0.51, 4.09], [4.42, 2.98, 4.13], [7.92, 0.54, 4.13], [0.31, 1.8, 6.19], [3.8, 4.25, 6.2], [6.48, 4.26, 6.2], [5.87, 1.82, 6.2], [2.36, 3.08, 8.26], [1.75, 0.64, 8.26], [7.91, 3.08, 8.26], [4.42, 0.64, 8.27], [0.3, 4.34, 10.33], [3.8, 1.91, 10.36], [6.45, 1.92, 10.34], [5.85, 4.38, 10.34], [2.33, 0.74, 12.41], [1.75, 3.17, 12.4], [7.93, 0.73, 12.41], [4.44, 3.22, 12.44], [0.32, 2.0, 14.47], [3.81, 4.51, 14.47], [5.76, 2.29, 14.47], [7.93, 0.73, 16.53], [4.44, 3.22, 16.5], [2.33, 0.74, 16.53], [1.75, 3.17, 16.54], [6.45, 1.92, 18.6], [5.85, 4.38, 18.6], [3.8, 1.91, 18.58], [0.3, 4.34, 18.6], [7.91, 3.08, 20.68], [4.42, 0.64, 20.67], [1.75, 0.64, 20.68], [2.36, 3.08, 20.68], [5.87, 1.82, 22.74], [6.48, 4.26, 22.74], [3.8, 4.25, 22.74], [0.31, 1.8, 22.75], [7.92, 0.54, 24.81], [4.42, 2.98, 24.81], [1.76, 2.95, 24.85], [2.35, 0.51, 24.85], [5.87, 4.15, 26.87], [6.47, 1.7, 26.87], [0.29, 4.14, 26.9], [3.82, 1.69, 26.9], [0.29, 9.02, 2.04], [3.82, 6.58, 2.04], [5.87, 9.03, 2.07], [6.47, 6.59, 2.07], [1.76, 7.84, 4.09], [2.35, 5.4, 4.09], [4.42, 7.87, 4.13], [7.92, 5.42, 4.13], [0.31, 6.69, 6.19], [3.8, 9.13, 6.2], [6.48, 9.14, 6.2], [5.86, 6.7, 6.2], [2.36, 7.97, 8.26], [1.75, 5.52, 8.26], [7.92, 7.97, 8.26], [4.42, 5.53, 8.27], [0.33, 9.24, 10.32], [3.82, 6.8, 10.36], [6.47, 6.82, 10.35], [5.87, 9.25, 10.37], [2.36, 5.62, 12.4], [1.79, 8.07, 12.39], [7.88, 5.65, 12.42], [4.47, 8.06, 12.52], [0.41, 6.86, 14.47], [3.67, 9.36, 14.47], [6.57, 9.56, 14.47], [7.88, 5.65, 16.53], [4.47, 8.06, 16.42], [2.36, 5.62, 16.54], [1.79, 8.07, 16.55], [6.47, 6.82, 18.59], [5.87, 9.25, 18.57], [3.82, 6.8, 18.58], [0.34, 9.24, 18.62], [7.92, 7.97, 20.68], [4.42, 5.53, 20.67], [1.75, 5.52, 20.68], [2.36, 7.97, 20.68], [5.86, 6.7, 22.74], [6.48, 9.14, 22.74], [3.8, 9.13, 22.74], [0.31, 6.69, 22.75], [7.92, 5.42, 24.81], [4.42, 7.87, 24.81], [1.76, 7.84, 24.85], [2.35, 5.4, 24.85], [5.87, 9.03, 26.87], [6.47, 6.59, 26.87], [0.29, 9.02, 26.9], [3.82, 6.58, 26.9], [7.28, 3.36, 14.47]], "top_of_the_easiest_route_A": [[5.16, 2.87, 0.0], [7.18, 0.42, 0.0], [1.04, 1.7, 1.98], [3.08, 4.14, 1.98], [1.04, 1.7, 26.96], [3.08, 4.14, 26.96], [5.16, 7.75, 0.0], [7.18, 5.31, 0.0], [1.04, 6.58, 1.98], [3.08, 9.02, 1.98], [1.04, 6.58, 26.96], [3.08, 9.02, 26.96], [2.46, 2.66, 0.0], [7.82, 2.87, 0.0], [4.52, 0.43, 0.0], [1.66, 0.22, 0.0], [2.46, 7.55, 0.0], [7.82, 7.75, 0.0], [4.52, 5.31, 0.0], [1.66, 5.1, 0.0], [5.14, 0.54, 4.13], [7.2, 2.98, 4.13], [3.08, 1.8, 6.18], [1.03, 4.24, 6.18], [5.14, 3.09, 8.29], [7.19, 0.64, 8.28], [3.09, 4.34, 10.35], [1.02, 1.9, 10.34], [7.16, 3.13, 12.45], [5.2, 0.82, 12.56], [3.02, 2.05, 14.47], [1.01, 4.45, 14.47], [7.16, 3.13, 16.49], [5.2, 0.82, 16.38], [3.09, 4.34, 18.59], [1.02, 1.9, 18.6], [5.14, 3.09, 20.65], [7.19, 0.64, 20.66], [1.03, 4.24, 22.76], [3.08, 1.8, 22.76], [5.14, 0.54, 24.81], [7.2, 2.98, 24.81], [5.14, 5.42, 4.13], [7.2, 7.86, 4.13], [3.09, 6.69, 6.18], [1.03, 9.13, 6.18], [5.14, 7.98, 8.3], [7.19, 5.53, 8.3], [3.09, 9.23, 10.36], [1.04, 6.8, 10.32], [7.19, 8.09, 12.48], [5.16, 5.63, 12.52], [3.04, 6.94, 14.47], [1.06, 9.33, 14.47], [7.19, 8.09, 16.46], [5.16, 5.63, 16.42], [3.09, 9.23, 18.58], [1.04, 6.8, 18.62], [5.14, 7.98, 20.64], [7.19, 5.53, 20.64], [1.03, 9.13, 22.76], [3.09, 6.69, 22.76], [5.14, 5.42, 24.81], [7.2, 7.86, 24.81], [0.29, 4.14, 2.04], [3.82, 1.69, 2.04], [5.87, 4.15, 2.07], [6.47, 1.7, 2.07], [1.76, 2.95, 4.1], [2.36, 0.51, 4.1], [4.42, 2.98, 4.13], [7.92, 0.54, 4.13], [0.31, 1.8, 6.2], [3.8, 4.25, 6.2], [6.48, 4.26, 6.21], [5.86, 1.82, 6.2], [2.36, 3.07, 8.27], [1.74, 0.62, 8.27], [7.92, 3.09, 8.28], [4.42, 0.64, 8.28], [0.32, 4.34, 10.31], [3.8, 1.9, 10.36], [6.47, 1.93, 10.36], [5.85, 4.39, 10.38], [2.34, 0.72, 12.42], [1.74, 3.17, 12.4], [8.0, 0.71, 12.32], [4.38, 3.22, 12.44], [0.34, 2.0, 14.47], [3.72, 4.51, 14.47], [6.41, 4.35, 14.47], [8.0, 0.71, 16.61], [4.38, 3.22, 16.5], [2.34, 0.72, 16.52], [1.74, 3.17, 16.54], [6.47, 1.93, 18.58], [5.85, 4.39, 18.56], [3.8, 1.9, 18.58], [0.32, 4.34, 18.63], [7.92, 3.09, 20.66], [4.42, 0.64, 20.66], [1.74, 0.63, 20.67], [2.36, 3.07, 20.67], [5.86, 1.82, 22.73], [6.48, 4.26, 22.73], [3.8, 4.25, 22.74], [0.31, 1.8, 22.74], [7.92, 0.54, 24.81], [4.42, 2.98, 24.81], [1.76, 2.95, 24.84], [2.36, 0.51, 24.84], [5.87, 4.15, 26.87], [6.47, 1.7, 26.87], [0.29, 4.14, 26.9], [3.82, 1.69, 26.9], [0.29, 9.02, 2.04], [3.82, 6.58, 2.04], [5.87, 9.03, 2.07], [6.47, 6.59, 2.07], [1.76, 7.84, 4.1], [2.35, 5.4, 4.1], [4.42, 7.87, 4.13], [7.92, 5.42, 4.13], [0.31, 6.69, 6.2], [3.8, 9.13, 6.2], [6.48, 9.15, 6.2], [5.86, 6.71, 6.21], [2.37, 7.96, 8.27], [1.76, 5.51, 8.26], [7.91, 7.97, 8.26], [4.42, 5.53, 8.28], [0.31, 9.24, 10.36], [3.81, 6.79, 10.37], [6.48, 6.82, 10.38], [5.85, 9.26, 10.4], [2.38, 5.63, 12.41], [1.76, 8.06, 12.4], [7.87, 5.62, 12.49], [4.48, 8.09, 12.52], [0.26, 6.9, 14.47], [3.74, 9.4, 14.47], [6.69, 9.82, 14.47], [7.87, 5.62, 16.45], [4.48, 8.09, 16.42], [2.38, 5.63, 16.53], [1.76, 8.06, 16.54], [6.48, 6.82, 18.56], [5.85, 9.26, 18.54], [3.81, 6.79, 18.57], [0.31, 9.24, 18.58], [7.91, 7.97, 20.68], [4.42, 5.53, 20.66], [1.76, 5.51, 20.68], [2.37, 7.96, 20.67], [5.86, 6.7, 22.73], [6.48, 9.15, 22.74], [3.81, 9.13, 22.74], [0.31, 6.69, 22.74], [7.92, 5.42, 24.81], [4.42, 7.87, 24.81], [1.76, 7.84, 24.84], [2.35, 5.4, 24.84], [5.87, 9.03, 26.87], [6.47, 6.59, 26.87], [0.29, 9.02, 26.9], [3.82, 6.58, 26.9], [6.51, 2.23, 14.47]]}, "run_times": ["search for forms and paths on the learned potential PET-MAD (167 atoms): 6,230 s on 16 vCPUs (AMD EPYC).", "r²SCAN relaxations of forms, paths and saddles in our DFT code, 13 runs (167 atoms): 12 to 114 s each on one H100.", "force constants on the learned potential PET-MAD, from which DFT's optimiser starts, 10 runs (167 atoms): 43 to 228 s each on 8 vCPUs (AMD EPYC, Intel Xeon).", "search for forms and paths on the learned potential PET-MAD, 16 runs (95 to 167 atoms): 2 to 2,366 s each on 8 vCPUs (AMD EPYC, Intel Xeon).", "r²SCAN single point, with a search for lower electronic states, in our DFT code, 13 runs (167 to 168 atoms): 33 to 46 s each on one H100.", "PBEsol stresses of the perfect crystal, for its lattice, in our DFT code (6 atoms): 76 s on 16 vCPUs (AMD EPYC).", "PBEsol single point, with a search for lower electronic states, in our DFT code, 5 runs (167 to 168 atoms): 21 to 26 s each on one H100.", "RPBE stresses of the perfect crystal, for its lattice, in our DFT code (6 atoms): 59 s on 16 vCPUs (AMD EPYC).", "RPBE single point, with a search for lower electronic states, in our DFT code, 5 runs (167 to 168 atoms): 20 to 30 s each on one H100.", "r²SCAN relaxations of forms, paths and saddles in our DFT code, 15 runs (95 atoms): 144 to 626 s each on 8 vCPUs (AMD EPYC, AMD EPYC 9755, Intel Xeon, Intel Xeon 6975P-C).", "r²SCAN single point, with a search for lower electronic states, in our DFT code, 5 runs (95 to 96 atoms): 285 to 749 s each on 8 vCPUs (AMD EPYC, AMD EPYC 9755, Intel Xeon).", "PBEsol single point, with a search for lower electronic states, in our DFT code, 3 runs (95 to 96 atoms): 144 to 539 s each on 8 vCPUs (AMD EPYC, Intel Xeon).", "RPBE single point, with a search for lower electronic states, in our DFT code, 3 runs (95 to 96 atoms): 127 to 290 s each on 8 vCPUs (AMD EPYC, Intel Xeon)."]}